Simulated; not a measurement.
{"formula": "IrAsBr2", "space_group": "P3m1", "property": "refractive index and optical absorption", "method": {"name": "r²SCAN+rVV10 by independent particles, moved to HSE06's gap, without excitons, local fields, phonons or spin–orbit coupling", "program": "dft", "known_error": "In our tests on 54 crystals with direct gaps over 1.2 eV, it missed the refractive index measured below the gap by 3% on average, while Abbe numbers were about a quarter too high, and absorption near the edge was often only half the measured."}, "notes": ["Local fields would lower the index and the absorption most for light polarised perpendicular to its layers. In our tests on four layered semiconductors, that index less the one within the layers was 0.2 to 0.6 too high, so a large birefringence may be half the real one, and a small one many times too small or of the wrong sign. If p, d or f levels of Ir form a band edge, spin–orbit coupling mixes them, which can brighten a weak or forbidden transition, though not one that parity forbids.", "The onsets share the error of HSE06's gap. In our tests on nine compounds of Pd, Pt or Ir without moments, none an oxide, fluoride or chloride, HSE06 missed the measured gap by 0.3 eV on average, either way.", "Coordinates of k are in the reciprocal axes of the conventional cell.", "The remaining notes are on the crystal's structure and ground state.", "In our tests on compounds of Rh, Ir, Pd, Pt or Au with oxygen or a halogen, the gap in r²SCAN+rVV10 was typically 30 to 50% narrower than HSE06's, which may itself be too wide.", "With spin–orbit coupling a gap in r²SCAN+rVV10 is usually too narrow, so it needn't be nearer the real one than the gap without."], "caution": "Some of these results are doubtful; see the notes after them.", "values": {"refractive_index_at_long_wavelengths": 2.73, "electronic_permittivity": 7.46, "refractive_index_at_589_nm": 2.99, "refractive_index_at_589_nm_by_polarisation": {"across c": 3.01, "along c": 2.95}, "birefringence_at_long_wavelengths": 0.016, "birefringence_at_589_nm": 0.062, "abbe_number": null, "onset_of_direct_absorption_at_1_per_μm_eV": 2.81, "onset_above_band_gap_eV": 0.55, "onset_of_direct_absorption_at_10_per_μm_eV": 3.0, "direct_absorption_at_589_nm_per_μm": 0, "efficiency_of_an_ideal_solar_cell_0.5_μm_thick_by_direct_absorption_percent": 5.3}, "structure": {"cell": {"a": 3.712, "c": 7.999}, "sites": [["Ir", "1a", 0, 0, 0], ["As", "1b", "1/3", "2/3", 0.1309], ["Br", "1b", "1/3", "2/3", 0.4208], ["Br", "1c", "2/3", "1/3", 0.7985]], "relaxed_in": "r²SCAN+rVV10", "starting_structure": "a calculated one from the Alexandria database"}, "ground_state": {"method": "r²SCAN+rVV10", "program": "dft", "energy_above_hull_meV_per_atom": 49, "magnetic_order": "none"}, "notes_on_the_results": {"notes": ["Every transition is moved up by 0.83 eV, which makes the least direct gap 2.81 eV, as in HSE06. The band gap in HSE06 is 2.26 eV, and without phonons nothing is absorbed between the two.", "The transition across r²SCAN+rVV10's least direct gap, at a point near k = (0.32, 0.3, 0.5), is weak: its Kane energy 2|p|²/m is 0.88 eV, as a mean over polarisations (0.65 across c and 1.3 along c). The first transition at that point whose mean Kane energy is 1 eV or more lies 0.17 eV higher.", "Up to 10 eV, the mean ε₂, smoothed by 0.1 eV, has 5 peaks, of which the lowest in energy and the most prominent are 8.2 at 3.7 eV, 12 at 5.8 eV, 6.4 at 7.0 eV and 6.7 at 8.0 eV.", "The mean index rises by 0.2796 from 656 to 486 nm, for an Abbe number of 7.1, which doesn't count, since with phonons the crystal would absorb some of that light across its indirect gap.", "Sunlight (AM1.5G) offers 9.6 mA/cm² above the band gap of 2.26 eV, of which a film 500 nm thick on a mirror, with no reflection at its front, absorbs 3.0 by direct transitions. With only the radiative loss of a perfect absorber with that gap, a film's efficiency would be 5.3%. With so indirect a gap a real film also absorbs with a phonon's help, as silicon does, and could be far more efficient.", "Spin–orbit coupling, which is left out, narrows the least direct gap by 0.26 eV, and may move the onsets by as much."]}, "run_times": {"this_property": ["HSE06 single point with band energies (4 atoms, 108 k-points, bands at 6 k-points): 19 s on 16 vCPUs (Intel Xeon).", "r²SCAN+rVV10 single point with independent-particle optics (4 atoms, 243 k-points, 47 bands, k·p interpolation between the k-points): 30 s on 4 vCPUs (Intel Xeon).", "r²SCAN+rVV10 single point with independent-particle optics (4 atoms, 243 k-points, 1 k-point for the optics, 13 empty bands): 17 s on 4 vCPUs (Intel Xeon).", "Together these used 8.2 vCPU-minutes."]}}